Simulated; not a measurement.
{"formula": "KDyS2", "space_group": "R-3m", "property": "point defect", "of": {"defect": "K vacancy"}, "method": {"name": "HSE06 supercell at one k-point, with the atoms held where r²SCAN+rVV10 left them after a search in PBEsol, and corrected for its size", "program": "VASP 6.6.1, with our DFT code for the band gap and the permittivities, and pydefect 0.10.1 for the correction", "known_error": "This sort of defect wasn't checked systematically, but donors' levels deeper than 0.1 eV were 0.3 eV from measured ones on average, and anion vacancies' 0.5 eV; it binds localised holes less deeply than our study in r²SCAN, by up to 2 eV in the widest gaps."}, "notes": ["Charges from +1 to −1 were calculated, in a supercell of 48 atoms whose images lie 11.1 Å apart. There, at one mean-value k-point, away from Γ, VASP relaxed eight defect structures with PBEsol, and then, with r²SCAN+rVV10, the best at each charge that the defect held. A relaxation stops, often at its first step in the second functional, once it is predicted to gain under 4 meV more in the first or 8 meV in the second, and that gain is counted. One that runs out of steps may have up to 50 meV left. The size correction (after Kumagai and Oba) uses a static permittivity of 6.9 to 13.2 by axis.", "Only the nearest neighbours are listed, so longer bonds may be left out.", "The remaining notes are on the crystal's structure and ground state.", "Dy is calculated as trivalent, with its 4f electrons held in the core, so their moment and levels are left out. Its PAW file is pslibrary's, regenerated with an added f projector that was set by agreement with VASP.", "The gap in r²SCAN+rVV10 is usually too narrow, but the 4f levels that are left out, above all Pr's and Tb's, can really lie inside a wide gap, and make the real one narrower still."], "caution": "Some of these results are doubtful; see the notes after them.", "values": {"host_band_gap_eV": 3.22, "stable_charges": [1, -1], "further_charges_may_be_stable": true, "transition_levels": [{"charges": "+1/-1", "above_valence_band_eV": 0.45, "below_conduction_band_eV": 2.77}]}, "structure": {"cell": {"a": 4.016, "c": 21.791}, "sites": [["K", "3a", 0, 0, 0], ["Dy", "3b", 0, 0, 0.5], ["S", "6c", 0, 0, 0.2347]], "relaxed_in": "r²SCAN+rVV10", "starting_structure": "a measured one from the Crystallography Open Database"}, "ground_state": {"method": "r²SCAN+rVV10", "program": "our DFT code", "energy_above_hull_meV_per_atom": 0, "magnetic_order_without_4f_moments": "none"}, "notes_on_the_results": {"notes": ["VASP then ran HSE06 on three of the defect's structures and on the perfect cell, with the atoms held. Those are the states that were stable in r²SCAN or might become so, and the hybrid hasn't tested any other charge. The valence-band top is the perfect cell's highest level, moved by r²SCAN's step from its k-point to the true top, and the gap of 3.2 eV is HSE06's by our DFT code. The 4f electrons of Dy are held in the core, so any band edge, level or trapping that they would bring is left out.", "As the Fermi level rises through the gap, the defect's charge goes from +1 to −1. (+1/−1) lies 0.45 eV above the valence-band top and 2.77 eV below the conduction-band bottom. It takes more than one electron at once (negative U), and there the charge 0 lies 0.35 eV higher by a hydrogen-like estimate.", "Counting from the valence-band top, the study from r²SCAN+rVV10's energies, in the same gap, has (+1/0) at 0.23 eV; (0/−1) at 0.34 eV. That study's energy at a charge of 0 isn't plain r²SCAN's, whose self-interaction tends to spread a carrier. The trapped hole's energy is taken from its orbital, as calculated in the same structure without that carrier.", "At a charge of −1, its 6 nearest S (at first 3.16 Å away) move about 0.05 Å outwards. At a charge of +1, one S atom nearby moves 1.1 Å towards the site, and then has 1 S at 2.11 Å, while one other S atom moves 1.0 Å towards the site.", "With self-interaction taken out, the study in r²SCAN traps a hole 0.34 eV from the valence-band top, at a charge of 0. Methods can differ by half an eV or more on such a carrier, even on one structure.", "A charge of 0 came out stable in r²SCAN, and here its energy is only an estimate, so the level that skips it may be false.", "HSE06 often makes so wide a gap too narrow, by a few tenths of an eV or, in the widest, by over 2 eV, so levels may lie further from one edge or both than is given, and one just inside the true gap may be missed.", "The remaining notes are on the crystal's structure and ground state.", "Learned potentials relaxed some other structures of this formula and put them higher, and DFT didn't calculate them, so one may still be lower."]}, "run_times": {"this_property": ["Our DFT code, r²SCAN single point, 2 runs (4 atoms): 6 s (108 k-points) and 8 s (400 k-points) on 4 vCPUs (AMD EPYC).", "Our DFT code, r²SCAN single point with band energies, 3 runs (4 atoms): from 6 s (108 k-points, bands at 8 k-points) to 8 s (108 k-points, bands at 68 k-points) on 4 vCPUs (AMD EPYC), summing to 20 s.", "Our DFT code, HSE06 single point (4 atoms, 108 k-points): 11 s on 16 vCPUs (AMD EPYC).", "Our DFT code, r²SCAN DFPT Γ-point phonons, permittivity and Born charges with their ground state (4 atoms, 108 k-points, 256-point k-mesh for the field's response in a reduced basis, 400-point k-mesh for the sum of the electric susceptibility): 2.8 min on 4 vCPUs (AMD EPYC).", "pydefect, finite-size charge corrections, 13 runs: 2 to 3 s each on 4 vCPUs (AMD EPYC), summing to 30 s.", "Its runs, timed or not, include those on the perfect crystal, and the semilocal search for the defect's structures."]}}